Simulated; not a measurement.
{"formula": "Na2Sr6Rh", "space_group": "Fm-3m", "property": "relaxed structure and formation energy", "method": {"name": "r²SCAN", "program": "dft", "known_error": "On alloys and other crystals with few anions or none in our tests, it missed measured formation enthalpies by 0.05 eV per atom and volumes by 1.5% on average. Its competing phases and elements may have used any of our builds. Put on one zero, their energies agreed within 0.13 meV per atom in nine of ten, but about one magnetic run in fifty ended in another state."}, "notes": ["A learned potential took the relaxation's first steps, and DFT finished it. No distortion of lower symmetry was looked for, except any that an order of spins or orbitals brings, so the crystal may be unstable against one.", "The hull is built from a list of measured and predicted phases of these elements, in the same method. Most of those were relaxed by a learned potential and then loosely by DFT, which in a few left the potential's cell as it was.", "In our tests the cohesive energies of 22 transition metals missed by 0.4 eV per atom on average, and a compound carries its elements' errors in proportion.", "The states at the Fermi level are averaged over about 0.1 eV.", "The formation energy is relative to bcc Na, fcc Sr (ferromagnetic in r²SCAN, unlike the real metal; the moments lower that metal by about 8 meV per Sr atom) and fcc Rh.", "Our list of phases has no other structure of this formula, so none was compared.", "r²SCAN can give a metal moments that are too large, or that the real one lacks, and can choose the wrong order."], "caution": "Some of these results are doubtful; see the notes after them.", "values": {"formation_energy_eV_per_atom": -0.106, "energy_above_hull_meV_per_atom": 10, "cohesive_energy_eV_per_atom": 2.15, "band_gap_eV": 0.0, "states_at_fermi_level_per_eV_per_atom": 0.62, "unenhanced_sommerfeld_coefficient_mJ_per_K2_per_mol_of_atoms": 1.47, "density_g_per_cm3": 2.63, "volume_Å3_per_atom": 47.32, "magnetic_order": "ferromagnetic", "kind_of_order_is_decided_in_this_method": false, "net_moment_μB_per_formula_unit": 0.38, "dimensions_of_bonding": 3, "is_polar": false, "nearest_neighbours_Å": {"Sr–Rh": 2.91, "Na–Sr": 4.22}, "neighbours": {"Na": "12 Sr at 4.22 Å [cuboctahedron]", "Sr": "1 Rh at 2.91 Å, 4 Sr at 4.11 Å and 4 Na at 4.22 Å", "Rh": "6 Sr at 2.91 Å [octahedron]"}, "lowest_mixture_of_other_formulas": [{"formula": "Sr6Rh", "space_group": "Pnma", "share_of_atoms": 0.778, "formation_energy_eV_per_atom": -0.149, "structure_is_from": "Alexandria"}, {"formula": "Na", "share_of_atoms": 0.222}], "energy_above_that_mixture_meV_per_atom": 10}, "structure": {"cell": {"a": 11.943}, "sites": [["Na", "8c", 0.25, 0.25, 0.25], ["Sr", "24e", 0.2434, 0, 0], ["Rh", "4a", 0, 0, 0]], "relaxed_in": "r²SCAN", "before_relaxation": {"source": "a calculated one from the Alexandria database", "space_group": "Fm-3m", "cell": {"a": 11.881}, "sites": [["Na", "8c", 0.25, 0.25, 0.25], ["Sr", "24e", 0.2451, 0, 0], ["Rh", "4a", 0, 0, 0]]}}, "notes_on_the_results": {"notes": ["The relaxed crystal is itself among the listed phases, one from Alexandria.", "The magnetic order is undecided, since no order with opposed spins was tried."]}, "run_times": {"relaxation_and_ground_state": ["The learned potential PET-MAD, first guess at the structure, which DFT may not use (9 atoms): 16 s on 4 vCPUs (AMD EPYC).", "r²SCAN single point, 4 runs (9 atoms): from 7 s (5×5×5 k-mesh, light settings) to 26 s (5×5×5 k-mesh, spin-polarised, light settings) on 4 vCPUs (Intel Xeon), summing to 62 s.", "r²SCAN relaxation, 3 runs (9 atoms): from 6 s (6×6×6 k-mesh, 2 steps) to 23 s (6×6×6 k-mesh, spin-polarised, 2 steps) on 16 vCPUs, summing to 37 s.", "r²SCAN single point with band energies (9 atoms, 6×6×6 k-mesh, bands at 29 k-points, spin-polarised): 22 s on 16 vCPUs (Intel Xeon).", "Together these used 21 vCPU-minutes."]}}